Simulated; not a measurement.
{"subject": "Diffusion of one W adatom at a close-packed step of W(110)", "series": ["Adatoms at a close-packed step of W(110), in which the adatom changes", "W adatoms at a close-packed step of metals' bcc (110) faces, in which the substrate's metal changes", "Metals' own adatoms at a close-packed step of metals' bcc (110) faces, in which the metal changes"], "substrate": "The cell has W₈₀ and one adatom, in 10.95 × 11.83 Å at 90°, and is 24.8 Å high. It was cut from the bcc crystal (a = 3.162 Å in r²SCAN+rVV10), with close-packed rows along x, and its lowest 40 atoms are held. The slab is the vicinal (5 4 1) face, whose straight steps have no kinks and lie only four or five rows apart. The clean slab was relaxed in each semilocal method, also from one random shake, which found nothing lower by over 0.02 eV. No other reconstruction was tried, whatever the real face does.", "method": {"r²SCAN+rVV10": "Plane-wave PAW in the DFT code, with a cutoff of 450 eV (the middle of a smooth one), 3 × 3 k-points centred on Γ, Gaussian smearing of 0.15 eV extrapolated to zero, and a dipole correction. Spin is collinear, with a free moment. Each site and saddle is converged to 0.03 eV/Å on DFT's own forces, and each saddle's DFT curvature along its path is negative or nearly zero, unless a doubt says otherwise. Forces had an SCF tolerance of 1e-6 eV an atom, which is looser than the default. Each energy had the default, and the program's search for lower electronic states. In a magnetic slab that search keeps the order of the slab's moments.", "PBEsol": "Converged in the same way at its own lattice constant (-0.2%), with a cutoff of 420 eV. Its points began at r²SCAN+rVV10's, and it had no search of its own for other sites or paths.", "RPBE": "Converged in the same way at its own lattice constant (+1.1%), with a cutoff of 420 eV. Its points began at r²SCAN+rVV10's, and it had no search of its own for other sites or paths.", "search": "The learned potential PET-MAD-S v1.6.0, corrected to this case's 39 r²SCAN+rVV10 points, proposed the structures. From 25 unlike places it found 5 sites and traced 3 paths between sites, and 2 exchanges with one surface atom, of which DFT followed the lowest if it came within about 0.6 eV of the hops. Every energy here is DFT's, but which sites a saddle joins, and the stability of each point in other directions, rest on that corrected potential.", "left_out": "The energies have no zero-point or thermal part, and no spin–orbit coupling. The cell is neutral, and the surface has no defects but those named."}, "known_errors": ["Against 5 measured barriers along steps, r²SCAN+rVV10's median error is 35% (0.27 eV), and against 10 measured Ehrlich–Schwoebel barriers it is 0.15 eV (120% of their mean size), with 0.68 eV the worst. PBEsol's are 39% and 136%, and RPBE's 30% and 98%. Always guessing the median measured value would err by 18% and 0.05 eV (44%), so both miss our marks. It was noticed afterwards that one measured descent probably counts from a trap at the step's brink. Counted so, r²SCAN+rVV10's median error falls to 0.10 eV (85%), which still misses. Real steps have kinks, at which descent can be easier. On flat faces, mostly of metals, r²SCAN+rVV10's barriers have a median error of 26% against 87 measurements, which misses our mark of 20%.", "Against 26 measured adsorption energies of metal atoms, nearly all on metals, r²SCAN+rVV10's median error is 26% (0.53 eV; always guessing the measured median gives 15%), and it binds too strongly in 21. That misses our mark of 10%.", "A harder search from other starts, begun on another potential, was made for 7 random cases of this sort (1 slower one had not ended, and may do worse). It changed none of 27 barriers by over 0.03 eV, and 1 more had a value in only one of the searches. Rearranged structures are only met by chance, and it met one over 0.1 eV below the usual search's lowest in none of those cases.", "In 4 random cases at steps, one more layer with a finer k-mesh and more vacuum changed barriers by a mean of 0.02 eV (4% of their mean size) and at most 0.05 eV, and adsorption energies by a mean of 0.01 eV (1% or less of their mean size) and at most 0.01 eV. It changed one case's Ehrlich–Schwoebel barriers by more, from +0.09 to -0.06 eV by a hop, and from -0.07 to -0.16 by exchange. Wider terraces weren't tried. "], "meanings": "An adsorption energy is from the clean slab and the free atom, and is negative where the atom binds. The terrace's hop runs along the step, between the first and second rows behind the edge's own. A barrier for descending counts from the lowest site at the brink, or from the terrace's if the brink has none. An Ehrlich–Schwoebel barrier is the descent's saddle less that of the terrace's hop. In an exchange the adatom takes the place of an atom of the edge, and pushes it out to the step's foot. Exchange on the terrace and along the foot isn't covered, though on some (100) faces it is the terrace's easier move.", "doubts": ["Some of these results are doubtful; see the notes after them."], "energies_eV": {"barrier for hopping on the terrace": {"r²SCAN+rVV10": 0.984, "PBEsol": 0.988, "RPBE": 0.938}, "barrier for hopping along the step's foot": {"r²SCAN+rVV10": 0.922, "PBEsol": 0.885, "RPBE": 0.849}, "barrier for descending by a hop": {"r²SCAN+rVV10": 2.292, "PBEsol": 2.256, "RPBE": 2.089}, "Ehrlich–Schwoebel barrier, by a hop": {"r²SCAN+rVV10": 1.813, "PBEsol": 1.74, "RPBE": 1.603}, "barrier for descending by exchange": {"r²SCAN+rVV10": 1.321, "PBEsol": 1.204, "RPBE": 1.249}, "Ehrlich–Schwoebel barrier, by exchange": {"r²SCAN+rVV10": 0.842, "PBEsol": 0.688, "RPBE": 0.763}, "energy at the step's foot, from the terrace": {"r²SCAN+rVV10": -0.594, "PBEsol": -0.618, "RPBE": -0.431}, "adsorption energy at the step's foot": {"r²SCAN+rVV10": -7.551, "PBEsol": -8.361, "RPBE": -6.944}}, "agreement_between_methods": ["The barrier for hopping along the step's foot spans 0.073 eV among these 3 methods, or 8% of their mean size.", "The adsorption energy at the step's foot spans 1.417 eV among these 3 methods, or 19% of their mean size.", "Of descent by a hop and descent by exchange, descent by exchange is lower in r²SCAN+rVV10, PBEsol and RPBE.", "They agree on the sign of each energy that more than one of them gives."], "rates_per_second": {"about": "At 25, 100, 250 and 400 °C, for crossing one copy of that saddle from the site that its barrier counts from, by transition-state theory with no tunnelling or recrossing. Every method takes r²SCAN+rVV10's prefactors, which treat the adatom alone, on a held slab, as a quantum harmonic oscillator. The prefactors haven't been checked against measurements, and an error of 0.1 eV in a barrier changes a rate 49-fold at 25 °C and 5.6-fold at 400 °C.", "hopping on the terrace": {"prefactor": "1.6e12, 1.6e12, 1.6e12, 1.6e12 (from vibrations of 1.5, 3.7 and 5.9 THz at the site, and 3.5 and 5.9 THz across the saddle)", "r²SCAN+rVV10": "3.6e-5, 8.0e-2, 5.2e2, 6.7e4", "PBEsol": "3.1e-5, 7.1e-2, 4.7e2, 6.2e4", "RPBE": "2.2e-4, 3.3e-1, 1.4e3, 1.5e5", "fastest_over_slowest": "7, 4.7, 3, 2.4"}, "hopping along the step's foot": {"prefactor": "2.4e12, 2.4e12, 2.4e12, 2.4e12 (from vibrations of 2.4, 2.7 and 5.4 THz at the site, and 2.7 and 5.4 THz across the saddle)", "r²SCAN+rVV10": "6.2e-4, 8.4e-1, 3.1e3, 3.0e5", "PBEsol": "2.6e-3, 2.7e0, 7.1e3, 5.6e5", "RPBE": "1.1e-2, 8.1e0, 1.6e4, 1.0e6", "fastest_over_slowest": "17, 9.7, 5, 3.5"}, "descending by a hop": {"prefactor": "3.5e12, 3.5e12, 3.4e12, 3.4e12 (from vibrations of 1.6, 3.5 and 5.7 THz at the site, and 2.5 and 3.7 THz across the saddle)", "r²SCAN+rVV10": "6.3e-27, 3.8e-19, 2.8e-10, 2.4e-5", "PBEsol": "2.6e-26, 1.2e-18, 6.3e-10, 4.4e-5", "RPBE": "1.7e-23, 2.1e-16, 2.6e-8, 7.8e-4", "fastest_over_slowest": "2.7e3, 5.5e2, 90, 33"}, "descending by exchange": {"prefactor": "1.6e12, 1.6e12, 1.6e12, 1.6e12 (assumed to be that for hopping on the terrace, so these rates may be tenfold off or more)", "r²SCAN+rVV10": "7.3e-11, 2.2e-6, 2.9e-1, 2.0e2", "PBEsol": "6.9e-9, 8.5e-5, 3.9e0, 1.5e3", "RPBE": "1.2e-9, 2.1e-5, 1.4e0, 6.9e2", "fastest_over_slowest": "95, 38, 13, 7.5"}}, "sites_and_saddles_in_r²SCAN+rVV10": {"terrace site": {"nearest_neighbours_A": "2 W at 2.44, 1 W at 2.76, 1 W at 2.82", "distance_beyond_the_edge's_row_A": -3.79, "height_over_the_edge's_row_A": 1.92, "most_displaced_atom_of_the_slab": "W, by 0.13 Å", "adatom's_Bader_charge_e": -0.21, "adatom's_Hirshfeld_moment_muB": 0.0, "change_in_the_work_function_eV": -0.47, "atoms_around_the_adatom_A": "W 0.00 0.00 0.00; W 0.94 0.92 -2.05; W -0.90 -1.65 -1.57; W -1.79 0.88 -1.91; W 1.83 -1.56 -1.47; W 0.00 -0.80 -3.94"}, "saddle on the terrace": {"energy_over_the_terrace_site_eV": 0.984, "nearest_neighbours_A": "1 W at 2.39, 1 W at 2.40", "distance_beyond_the_edge's_row_A": -3.76, "height_over_the_edge's_row_A": 1.96, "most_displaced_atom_of_the_slab": "W, by 0.12 Å", "adatom's_Bader_charge_e": -0.17, "adatom's_Hirshfeld_moment_muB": 0.0, "change_in_the_work_function_eV": -0.43, "adatom's_rough_share_of_the_motion_along_the_path": 0.94, "atoms_around_the_adatom_A": "W 0.00 0.00 0.00; W 0.45 -1.70 -1.62; W -0.53 0.99 -2.12; W 2.18 0.88 -2.00; W -2.23 -1.53 -1.53; W 3.18 -1.61 -1.58; W -3.25 0.95 -2.05"}, "site at the brink": {"energy_over_the_terrace_site_eV": 0.505, "nearest_neighbours_A": "1 W at 2.43, 1 W at 2.44, 1 W at 2.67", "distance_beyond_the_edge's_row_A": -1.28, "height_over_the_edge's_row_A": 1.88, "most_displaced_atom_of_the_slab": "W, by 0.12 Å", "adatom's_Bader_charge_e": -0.21, "adatom's_Hirshfeld_moment_muB": 0.0, "change_in_the_work_function_eV": -0.39, "atoms_around_the_adatom_A": "W 0.00 0.00 0.00; W 1.06 0.87 -2.01; W -0.77 -1.68 -1.60; W -1.69 0.85 -1.89; W 1.96 -1.59 -1.54; W 0.08 -0.87 -3.90; W -3.50 -1.61 -1.61; W 0.08 3.37 -2.47"}, "saddle of the descent by a hop": {"energy_over_the_terrace_site_eV": 2.797, "nearest_neighbours_A": "2 W at 2.45", "distance_beyond_the_edge's_row_A": 0.95, "height_over_the_edge's_row_A": 1.78, "most_displaced_atom_of_the_slab": "W, by 0.10 Å", "adatom's_Bader_charge_e": -0.1, "adatom's_Hirshfeld_moment_muB": 1.84, "cell's_moment_muB": 1.94, "change_in_the_work_function_eV": -0.34, "adatom's_rough_share_of_the_motion_along_the_path": 0.96, "atoms_around_the_adatom_A": "W 0.00 0.00 0.00; W 1.39 0.60 -1.93; W -1.48 0.58 -1.86; W 0.32 -1.23 -3.65; W 0.36 3.08 -2.31; W -0.54 1.35 -4.20"}, "saddle of the descent by exchange": {"energy_over_the_terrace_site_eV": 1.826, "nearest_neighbours_A": "1 W at 2.38, 1 W at 2.50, 1 W at 2.61, 1 W at 2.69", "distance_beyond_the_edge's_row_A": -0.86, "height_over_the_edge's_row_A": 1.3, "most_displaced_atom_of_the_slab": "W, by 1.03 Å, with its neighbours 1 W at 2.38, 1 W at 2.45, 1 W at 2.72 Å", "adatom's_Bader_charge_e": -0.26, "adatom's_Hirshfeld_moment_muB": 0.0, "change_in_the_work_function_eV": -0.32, "adatom's_rough_share_of_the_motion_along_the_path": 0.27, "atoms_around_the_adatom_A": "W 0.00 0.00 0.00; W -0.59 -2.10 -0.94; W 1.29 1.52 -1.52; W -1.55 1.44 -1.52; W 2.20 -1.10 -1.09; W 0.22 -0.39 -3.24; W -3.29 -1.11 -1.14"}, "site at the step's foot": {"energy_over_the_terrace_site_eV": -0.594, "nearest_neighbours_A": "1 W at 2.42, 1 W at 2.67, 1 W at 2.75, 1 W at 2.82", "distance_beyond_the_edge's_row_A": 2.59, "height_over_the_edge's_row_A": -0.16, "most_displaced_atom_of_the_slab": "W, by 0.14 Å", "adatom's_Bader_charge_e": -0.19, "adatom's_Hirshfeld_moment_muB": 0.0, "change_in_the_work_function_eV": -0.11, "atoms_around_the_adatom_A": "W 0.00 0.00 0.00; W 0.66 0.79 -2.19; W -1.19 -1.75 -1.62; W -1.13 2.49 -0.30; W 1.53 -1.76 -1.59; W 1.59 2.51 -0.31; W -2.12 0.74 -2.02; W 3.38 0.76 -2.07; W -0.31 -0.92 -4.05"}, "saddle along the step's foot": {"energy_over_the_terrace_site_eV": 0.328, "nearest_neighbours_A": "1 W at 2.40, 1 W at 2.58, 1 W at 2.60", "distance_beyond_the_edge's_row_A": 2.49, "height_over_the_edge's_row_A": -0.11, "most_displaced_atom_of_the_slab": "W, by 0.18 Å", "adatom's_Bader_charge_e": -0.17, "adatom's_Hirshfeld_moment_muB": 0.0, "change_in_the_work_function_eV": -0.07, "adatom's_rough_share_of_the_motion_along_the_path": 0.92, "atoms_around_the_adatom_A": "W 0.00 0.00 0.00; W -0.39 0.70 -2.26; W 0.66 2.47 -0.30; W 0.55 -1.91 -1.67; W 2.36 0.64 -2.05; W -2.09 2.44 -0.34; W -2.16 -1.87 -1.66; W -3.11 0.64 -2.06; W 3.29 -1.88 -1.70; W 3.35 2.45 -0.32"}}, "clean_surface": {"work_function_eV": {"r²SCAN+rVV10": 4.75, "PBEsol": 4.71, "RPBE": 4.47}, "largest_Hirshfeld_moment_of_an_atom_muB": {"r²SCAN+rVV10": 0.26, "PBEsol": 0.0, "RPBE": 0.0}}, "free_atom": {"moment_muB": {"r²SCAN+rVV10": 6.0, "PBEsol": 6.0, "RPBE": 6.0}, "note": "Each is that method's lowest state, while the real atom has 4 unpaired electrons (by ASE's table)."}, "notes_on_the_results": {"doubts": ["The clean slab is magnetic in r²SCAN+rVV10 (up to 0.26 μB on an atom), but not in PBEsol and RPBE. That magnetism may be an error of the functional, which its values then carry."]}, "run_times": ["r²SCAN+rVV10 relaxation of a bulk metal in the DFT code (1 atoms): 9 s on 8 vCPUs (AMD EPYC).", "r²SCAN+rVV10 relaxation of a clean slab (80 atoms): 2,432 s on 16 vCPUs (AMD EPYC).", "search for sites and paths on the learned potential PET-MAD-S v1.6.0 (81 atoms): 190 s on 8 vCPUs (AMD EPYC).", "r²SCAN+rVV10 single points that steer the search in the DFT code, 5 runs (81 atoms): 94 to 998 s each on 16 vCPUs (AMD EPYC).", "search for sites and paths on the learned potential PET-MAD-S v1.6.0, corrected to the DFT points so far, 3 runs (81 atoms): 247 to 401 s each on 8 vCPUs (AMD EPYC, Intel Xeon).", "r²SCAN+rVV10 points that settle a minimum, and its search for lower states, in the DFT code, 3 runs (81 atoms): 1,687 to 2,934 s each on 16 vCPUs (AMD EPYC).", "r²SCAN+rVV10 points that settle a saddle, and its search for lower states, in the DFT code, 4 runs (81 atoms): 1,525 to 16,307 s each on 16 vCPUs (AMD EPYC).", "r²SCAN+rVV10 single point of a clean slab, with the search for lower states, in the DFT code (80 atoms): 2,978 s on 16 vCPUs (AMD EPYC).", "r²SCAN+rVV10 states of a free atom in the DFT code (1 atoms): 31 s on 8 vCPUs (AMD EPYC).", "r²SCAN+rVV10 single points for the adatom's vibrations in the DFT code, 6 runs (81 atoms): 1,018 to 1,235 s each on 16 vCPUs (AMD EPYC).", "PBEsol relaxation of a bulk metal in the DFT code (1 atoms): 8 s on 8 vCPUs (AMD EPYC).", "PBEsol relaxation of a clean slab, 2 runs (80 atoms): 50 to 360 s each on 16 vCPUs (AMD EPYC).", "PBEsol single point of a clean slab, with the search for lower states, in the DFT code (80 atoms): 309 s on 16 vCPUs (AMD EPYC).", "PBEsol states of a free atom in the DFT code (1 atoms): 13 s on 8 vCPUs (AMD EPYC).", "PBEsol points that settle a minimum, and its search for lower states, in the DFT code, 3 runs (81 atoms): 485 to 799 s each on 16 vCPUs (AMD EPYC).", "PBEsol points that settle a saddle, and its search for lower states, in the DFT code, 4 runs (81 atoms): 637 to 808 s each on 16 vCPUs (AMD EPYC).", "RPBE relaxation of a bulk metal in the DFT code (1 atoms): 7 s on 8 vCPUs (AMD EPYC).", "RPBE relaxation of a clean slab, 2 runs (80 atoms): 54 to 325 s each on 16 vCPUs (AMD EPYC).", "RPBE single point of a clean slab, with the search for lower states, in the DFT code (80 atoms): 349 s on 16 vCPUs (AMD EPYC).", "RPBE states of a free atom in the DFT code (1 atoms): 13 s on 8 vCPUs (AMD EPYC).", "RPBE points that settle a minimum, and its search for lower states, in the DFT code, 3 runs (81 atoms): 681 to 918 s each on 16 vCPUs (AMD EPYC).", "RPBE points that settle a saddle, and its search for lower states, in the DFT code, 4 runs (81 atoms): 791 to 1,186 s each on 16 vCPUs (AMD EPYC)."]}